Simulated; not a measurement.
{"formula": "Ag2PdO2", "space_group": "Immm", "property": "electric field gradients and quadrupole couplings", "method": {"name": "r²SCAN", "program": "dft", "known_error": "In our tests on 74 crystals, 83 quadrupole couplings of various elements lay typically 10% from the measured ones, and within 25% four times in five, though small ones can be far off."}, "notes": ["The gradients are for atoms at rest. Vzz is the tensor's principal value of largest size. A coupling is the size of eQVzz/h, for the isotope's tabulated quadrupole moment Q (Stone, IAEA, INDC(NDS)-0833, 2021).", "The remaining notes are on the crystal's structure and ground state.", "r²SCAN puts Cu's and Ag's filled d levels too high, so such a compound's gap is typically 0.8 to 1.5 eV too narrow, and can close."], "values": {"sites": {"Ag": {"Vzz_1e21_V_per_m2": -10.0, "asymmetry": 0.37}, "Pd": {"Vzz_1e21_V_per_m2": null}, "O": {"Vzz_1e21_V_per_m2": -2.5, "asymmetry": 0.57, "Vzz_axis": "along b (towards a neighbouring Ag)", "isotope": "17O", "quadrupole_coupling_size_MHz": 1.55, "highest_NQR_line_MHz": 0.44}}}, "structure": {"cell": {"a": 3.01, "b": 4.554, "c": 9.938}, "sites": [["Ag", "4i", 0, 0, 0.3576], ["Pd", "2a", 0, 0, 0], ["O", "4j", 0.5, 0, 0.1392]], "relaxed_in": "r²SCAN", "starting_structure": "a measured one from the Crystallography Open Database"}, "ground_state": {"method": "r²SCAN", "program": "dft", "energy_above_hull_meV_per_atom": 33, "magnetic_order": "none"}, "notes_on_the_results": {"notes": ["In 10²¹ V/m², Vzz comes out as −7.13 (asymmetry 0.16) at Pd. That isn't given as a value, since it's what is left of large parts that cancel, on which our codes have disagreed.", "By Löwdin's projections, O's p orbital along the axis of Vzz holds 1.72 electrons, and the two across it 1.64 each on average. These counts move charge from anions to cations, so they compare only between sites with like neighbours, and to about 0.03 electron. So small an imbalance says little about the gradient."]}, "run_times": {"this_property": ["r²SCAN single point with electric field gradients (5 atoms, 512 k-points): 11 s on 4 vCPUs (AMD EPYC).", "r²SCAN single point (5 atoms, 512 k-points): 10 s on 4 vCPUs (AMD EPYC).", "Together these used 84 vCPU-seconds."]}}